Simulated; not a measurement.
{"formula": "As2S3", "space_group": "P-1", "property": "self-trapping of a carrier as a small polaron", "of": {"carrier": "hole"}, "method": {"name": "r²SCAN+rVV10 supercell at one k-point, searched from several distortions in PBEsol, with the carrier's self-interaction avoided by taking its energy from an orbital of the distorted, neutral cell and its forces from a run with a twentieth of it", "program": "VASP 6.6.1, with our DFT code for the permittivities", "known_error": "In 34 cases in oxides and halides, of which only three were free holes, it agreed with measurement on whether a carrier traps itself."}, "notes": ["Only a few of the crystal's bonds and sites were distorted, so a trap elsewhere isn't ruled out.", "The remaining notes are on the crystal's structure and ground state.", "A real form can lie above another if it is made at high pressure or temperature. DFT can also misrank two forms, as r²SCAN puts rutile above anatase, and hcp Co above bcc.", "The gap in r²SCAN+rVV10 is typically 20 to 30% too narrow, by our tests."], "structure": {"cell": {"a": 5.759, "b": 8.807, "c": 10.266, "alpha": 77.9, "beta": 76.19, "gamma": 89.85}, "sites": [["As", "2i", 0.0648, 0.1369, 0.3318], ["As", "2i", 0.1881, 0.8271, 0.1626], ["As", "2i", 0.3766, 0.6764, 0.8339], ["As", "2i", 0.3911, 0.3616, 0.6723], ["S", "2i", 0.0543, 0.2759, 0.6262], ["S", "2i", 0.0985, 0.0804, 0.1213], ["S", "2i", 0.2475, 0.4236, 0.881], ["S", "2i", 0.2427, 0.3802, 0.2523], ["S", "2i", 0.311, 0.7761, 0.6228], ["S", "2i", 0.4986, 0.1182, 0.7556]], "relaxed_in": "r²SCAN+rVV10", "starting_structure": "a measured one from the Crystallography Open Database"}, "values": {"trapping_energy_eV": 0.0}, "ground_state": {"method": "r²SCAN+rVV10", "program": "our DFT code", "energy_above_hull_meV_per_atom": 6, "magnetic_order": "none"}, "notes_on_the_results": {"notes": ["The supercell has 60 atoms, and its images lie 10.5 Å apart. In that cell, at one mean-value k-point, away from Γ, VASP relaxed six starting distortions with PBEsol, in which none bound the hole, and then the likeliest of them with r²SCAN+rVV10. In r²SCAN+rVV10, at that k-point, the undistorted cell's highest filled orbital is 79% on S and 21% on As, counting only what lies within spheres about the atoms.", "No self-trapped hole was found. From the likeliest starting structure it spread too far to count as localised in both functionals, even when the forces that it exerts on the atoms were artificially increased. So the trapping energy is given as 0. A large polaron, wider than the cell, isn't ruled out.", "A starting distortion around a single atom was calculated for S and As. A lower state may have been missed, since the starting structures covered three of the six sites of S.", "The remaining notes are on the crystal's structure and ground state.", "The crystal lies 6 meV per atom above another structure of this formula, a measured one (COD 9008211) in space group P2_1/c."]}, "run_times": {"this_property": ["Our DFT code, r²SCAN single point (20 atoms, 24 k-points): 14 s on 4 vCPUs (AMD EPYC).", "Our DFT code, r²SCAN single point (20 atoms, 84 k-points): 11 s on 16 vCPUs (AMD EPYC).", "Our DFT code, r²SCAN single point with band energies, 3 runs (20 atoms, 24 k-points): from 8 s (bands at 30 k-points) to 17 s (bands at 85 k-points) on 16 vCPUs (AMD EPYC), summing to 34 s.", "Our DFT code, r²SCAN DFPT Γ-point phonons, permittivity and Born charges with their ground state (20 atoms, 36 k-points, further k-points of its own for the field's response): 1.7 min on 16 vCPUs (AMD EPYC).", "pydefect, finite-size charge corrections: 2 s on 4 vCPUs (Intel Xeon)."]}}